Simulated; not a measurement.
{"formula": "TiGeTe6", "space_group": "C2/m", "property": "electronic permittivity and Born charges", "method": {"name": "HSE06 perturbation theory, with the ions held, on the structure from r²SCAN+rVV10", "program": "dft", "known_error": "In our tests of HSE06 on 19 crystals without moments, the electronic permittivity was typically 2% from the measured one, and at worst 35% too low."}, "notes": ["The structure's stability wasn't tested in HSE06.", "The values leave out spin–orbit coupling."], "caution": "Some of these results are doubtful; see the notes after them.", "values": {"electronic_permittivity": null, "refractive_index": null, "principal_refractive_indices": null, "birefringence": null, "reflectance_below_the_gap": null, "electronic_polarisability_Å3_per_formula_unit": null, "electronic_permittivity_tensor": null, "born_charges_e": null}, "structure": {"cell": {"a": 14.289, "b": 3.916, "c": 17.631, "beta": 104.96}, "sites": [["Ti", "4i", 0.2357, 0, 0.2598], ["Ge", "4i", 0.2203, 0, 0.4066], ["Te", "4i", 0.0893, 0, 0.1163], ["Te", "4i", 0.1281, 0, 0.6545], ["Te", "4i", 0.1831, 0, 0.8202], ["Te", "4i", 0.3456, 0, 0.9812], ["Te", "4i", 0.3746, 0, 0.5361], ["Te", "4i", 0.4149, 0, 0.7459]], "relaxed_in": "r²SCAN+rVV10", "starting_structure": "a calculated one from the Materials Project"}, "ground_state": {"method": "r²SCAN+rVV10", "program": "dft", "energy_above_hull_meV_per_atom": 0, "magnetic_order": "none"}, "notes_on_the_results": {"notes": ["The numbers that follow are only as calculated, and are too unsure to count as results. The response to a field didn't converge with the k-points of our usual mesh, and no finer one was run.", "Electronic permittivity ε∞, with the ions held: 22.85 along b, and from 7.94 to 21.69 in the plane of a and c, with a mean of 17.49. Well below the gap and above the vibrations, the mean gives a refractive index of 4.183, and the birefringence is 1.963.", "Born charges in e, as means over directions, with their range over an element's sites: Ti +1.08, Ge +3.07, Te −3.41 to +4.61.", "Where the gap without exact exchange is narrow or closed, as it is here, HSE06's electronic permittivity can be far off.", "The remaining notes are on the crystal's structure and ground state.", "In r²SCAN+rVV10, a gap as narrow as this crystal's is often half the real one, or less."]}, "run_times": {"this_property": ["HSE06 single point (16 atoms, 24 k-points): 29 s on 16 vCPUs (AMD EPYC).", "HSE06 DFPT permittivity and Born charges with their ground state (16 atoms, 24 k-points): 45 min on 32 vCPUs (AMD EPYC).", "Together these used 24 vCPU-hours."]}}